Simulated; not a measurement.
{"formula": "CaWO4", "space_group": "I4_1/a", "property": "the cohesive energy", "method": {"name": "diffusion Monte Carlo on cohesion, starting from the crystal as relaxed in r²SCAN", "program": "QMCPACK 4.4.0; Quantum ESPRESSO 7.5", "as_run": ["QMCPACK calculated the energy by diffusion Monte Carlo, with the nodes of LDA's orbitals, for the structure that r²SCAN relaxed, and moved no atom."], "by_quantity": ["cohesive energy: diffusion Monte Carlo"], "in_general": "Fixed-node diffusion Monte Carlo on LDA's orbitals with ccECP pseudopotentials, extrapolated from two supercells and two time steps, without vibrations or spin–orbit coupling. In our tests this set-up missed twelve simple crystals' measurements without zero-point energy (Goldzak et al., 2022) by 0.05 eV per atom on average and 0.12 at most. r²SCAN's average was 0.06. This set-up missed some compounds of Ti or later groups' metals by up to 0.8. Quantum ESPRESSO gives the crystal's orbitals and size corrections, and QMCPACK its energy. The free atoms are QMCPACK's on PySCF's orbitals, or PySCF's alone for H, Li, Be, Na and Mg. Our own scripts extrapolate the energies.", "caveats": ["In our tests, compounds of Nb, Mo, Rh, Pd, W and Pt were bound too weakly, by up to 1.5 eV for each such atom, so the cohesive energy of CaWO₄ may be up to 0.25 eV per atom too low, beyond its error.", "Spin–orbit coupling, which is left out, lowers the free atoms by about 0.06 eV per atom, by measured or calculated levels, so the cohesive energy of CaWO₄ is too high by up to about that much, here and in a functional alike.", "The error is that of the walks' statistics and of the extrapolation from two supercells to an endless crystal, with an allowance for the fixed nodes and the pseudopotentials. That allowance, 0.06 eV per atom, mostly cancels between two forms of one formula. But a run scatters by about 0.02, or about its statistical error where that is larger, and such scatter doesn't cancel."]}, "notes": ["QMCPACK calculated the energy by diffusion Monte Carlo, with the nodes of LDA's orbitals, for the structure that r²SCAN relaxed, and moved no atom.", "The error is that of the walks' statistics and of the extrapolation from two supercells to an endless crystal, with an allowance for the fixed nodes and the pseudopotentials. That allowance, 0.06 eV per atom, mostly cancels between two forms of one formula. But a run scatters by about 0.02, or about its statistical error where that is larger, and such scatter doesn't cancel. The statistical error is a chosen aim, which longer walks would lower."], "caution": "Some of these results are doubtful; see the notes after them.", "values": {"cohesive_energy_by_diffusion_Monte_Carlo_in_eV_per_atom": 6.36, "correction_by_diffusion_Monte_Carlo_to_the_cohesive_energy_in_eV_per_atom": null}, "structure": {"origin_choice": 2, "cell": {"a": 5.241, "c": 11.345}, "sites": [["Ca", "4a", 0, 0.25, 0.125], ["W", "4b", 0, 0.25, 0.625], ["O", "16f", 0.1539, 0.0086, 0.7109]], "relaxed_in": "r²SCAN", "starting_structure": "a measured one from the Crystallography Open Database"}, "notes_on_the_results": {"notes": ["Cohesive energy by diffusion Monte Carlo: 6.36 ± 0.10 eV per atom, from free atoms with the same pseudopotentials, without zero-point motion.", "r²SCAN itself gives 6.44 eV per atom. The difference, −0.08, doesn't count as a correction, since this set-up may have a larger error for such a compound.", "The walks were in supercells of 12 and 36 atoms at a time step of 0.025 Ha⁻¹, and in the smaller at 0.05 too. Their cohesive energies were first corrected in LDA, by −0.016 and −0.009 eV per atom for their k-points, and by −0.654 and −0.218 for their size, after Kwee, Zhang and Krakauer (2008). The extrapolation to an endless crystal then changes the larger's by +0.066, and that to no time step by −0.071. The walks' statistics alone give an error of 0.038. In our tests, compounds of Nb, Mo, Rh, Pd, W and Pt were bound too weakly, by up to 1.5 eV for each such atom, so the cohesive energy of CaWO₄ may be up to 0.25 eV per atom too low, beyond its error. Spin–orbit coupling, which is left out, lowers the free atoms by about 0.06 eV per atom, by measured or calculated levels, so the cohesive energy of CaWO₄ is too high by up to about that much, here and in a functional alike."], "on_the_method": {"uncertainty_of_the_calculation": {"cohesive energy": "0.1 eV per atom"}}}, "run_times": {"this_calculation": ["Quantum ESPRESSO, LDA ground states without and with the KZK finite-size correction (12 atoms, 4×4×4 k-mesh, 420 Ry cutoff): 9.1 min on 16 vCPUs (Intel Xeon)."]}}